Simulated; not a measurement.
{"formula": "La2PdSb2", "space_group": "P6_3mc", "property": "electric field gradients and quadrupole couplings", "method": {"name": "r²SCAN+rVV10", "program": "our DFT code", "known_error": "In our tests on 74 crystals, 83 quadrupole couplings of various elements lay typically 10% from the measured ones, and within 25% four times in five, though small ones can be far off."}, "notes": ["The gradients are for atoms at rest. Vzz is the tensor's principal value of largest size. A coupling is the size of eQVzz/h, for the isotope's tabulated quadrupole moment Q (Stone, IAEA, INDC(NDS)-0833, 2021). A site's number counts its element's sites in the structure's order.", "Spin–orbit coupling is left out, which can move the gradients at and beside Sb. In our tests it moved some heavy elements' by next to nothing, and Bi's in Bi₂Se₃ by over half.", "The gradient at Pd is what is left of large parts that cancel. In our repeats of gradients over 0.3 × 10²¹ V/m² that passed our other checks, our DFT code's and VASP's sizes differed by over a quarter at 3 of 36 sites of Pd and 12 of 55 of Pt."], "caution": "Some of these results are doubtful; see the notes after them.", "values": {"sites": {"La1": {"Vzz_1e21_V_per_m2": -0.48, "asymmetry": 0.0, "isotope": "139La", "quadrupole_coupling_size_MHz": 2.38, "highest_NQR_line_MHz": 0.509}, "La2": {"Vzz_1e21_V_per_m2": -0.22, "asymmetry": 0.0, "isotope": "139La", "quadrupole_coupling_size_MHz": 1.1, "highest_NQR_line_MHz": 0.236}, "Pd": {"Vzz_1e21_V_per_m2": 11.6, "asymmetry": 0.0, "isotope": "105Pd", "quadrupole_coupling_size_MHz": 185, "highest_NQR_line_MHz": 55.5}, "Sb1": {"Vzz_1e21_V_per_m2": 1.92, "asymmetry": 0.0, "Vzz_axis": "along c", "isotope": "121Sb", "quadrupole_coupling_size_MHz": 25.1, "highest_NQR_line_MHz": 7.54}, "Sb2": {"Vzz_1e21_V_per_m2": -11.1, "asymmetry": 0.0, "Vzz_axis": "along c", "isotope": "121Sb", "quadrupole_coupling_size_MHz": 146, "highest_NQR_line_MHz": 43.8}}}, "structure": {"cell": {"a": 4.62, "c": 15.713}, "sites": [["La", "2b", "1/3", "2/3", 0], ["La", "2b", "1/3", "2/3", 0.2598], ["Pd", "2a", 0, 0, 0.1252], ["Sb", "2a", 0, 0, 0.3805], ["Sb", "2b", "1/3", "2/3", 0.632]], "relaxed_in": "r²SCAN+rVV10", "starting_structure": "a calculated one, made by putting other elements into a structure from the Materials Project or the Crystallography Open Database and relaxing it with the learned potential PET-OMat"}, "ground_state": {"method": "r²SCAN+rVV10", "program": "our DFT code", "energy_above_hull_meV_per_atom": 1, "magnetic_order": "none"}, "notes_on_the_results": {"notes": ["By Löwdin's projections, Sb1's p orbital along the axis of Vzz holds 1.29 electrons, and the two across it 1.31 each on average; Sb2's p orbital along the axis of Vzz holds 1.37 electrons, and the two across it 1.23 each on average. These counts move charge from anions to cations, so they compare only between sites with like neighbours, and to about 0.03 electron. In our tests an imbalance of under 0.2 electron followed the gradient poorly.", "At La1, La2 and Pd, a coarser mesh of k-points may change the gradient by up to a quarter, or by 0.04 × 10²¹ V/m² where it is small.", "The remaining notes are on the crystal's structure and ground state.", "The ground state's bands, in r²SCAN+rVV10, touch or overlap only slightly, and that functional can close a real gap."]}, "run_times": {"this_property": ["Our DFT code, r²SCAN+rVV10 single point with electric field gradients, 2 runs (10 atoms): 20 s (784 k-points) and 34 s (1,800 k-points) on 16 vCPUs (AMD EPYC).", "Our DFT code, r²SCAN+rVV10 single point (10 atoms, 484 k-points): 69 s on 4 vCPUs (AMD EPYC).", "Together these used 19 vCPU-minutes."]}}